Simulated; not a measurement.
{"formula": "CuIn2PSe2", "space_group": "I-4m2", "property": "relaxed structure and formation energy", "method": {"name": "r²SCAN+rVV10", "program": "dft", "known_error": "On compounds with a large volume per atom in our tests, it missed measured formation enthalpies by 0.06 eV per atom and volumes by 1.7% on average. Its competing phases and elements may have used one too. Put on one zero, their energies agreed within 0.13 meV per atom in nine of ten, but about one magnetic run in fifty ended in another state."}, "notes": ["A learned potential took the relaxation's first steps, and DFT finished it. No distortion of lower symmetry was looked for, except any that an order of spins or orbitals brings, so the crystal may be unstable against one.", "The hull is built from a list of measured and predicted phases of these elements, in the same method. Most of those were relaxed by a learned potential and then loosely by DFT, which in a few left the potential's cell as it was.", "In our tests the cohesive energies of 22 transition metals missed by 0.4 eV per atom on average, and a compound carries its elements' errors in proportion.", "The formation energy is relative to fcc Cu, fcc In, black P (measured enthalpies usually start from red P or else from white P, which lies higher) and trigonal Se.", "Our list of phases has no other structure of this formula, so none was compared.", "r²SCAN+rVV10 puts Cu's and Ag's filled d levels too high, so such a compound's gap is typically 0.6 to 1.1 eV too narrow, and can close."], "caution": "Some of these results are doubtful; see the notes after them.", "values": {"formation_energy_eV_per_atom": -0.472, "energy_above_hull_meV_per_atom": 12, "cohesive_energy_eV_per_atom": 3.53, "band_gap_eV": 0.12, "gap_is_direct": true, "least_direct_gap_eV": 0.12, "density_g_per_cm3": 5.41, "volume_Å3_per_atom": 24.65, "magnetic_order": "none", "dimensions_of_bonding": 3, "is_polar": false, "nearest_neighbours_Å": {"Cu–Se": 2.42, "In–P": 2.54}, "neighbours": {"Cu": "4 Se at 2.42 Å [CuSe₄ tetrahedron, angles 106 to 118°]", "In": "2 P at 2.54 Å and 2 Se at 2.62 Å [InP₂Se₂ tetrahedron, angles 104 to 111°]", "P": "4 In at 2.54 Å", "Se": "2 Cu at 2.42 Å and 2 In at 2.62 Å"}, "lowest_mixture_of_other_formulas": [{"formula": "InSe", "space_group": "R3m", "share_of_atoms": 0.667, "formation_energy_eV_per_atom": -0.654, "structure_is_from": "the Materials Project"}, {"formula": "Cu2P", "space_group": "Fm-3m", "share_of_atoms": 0.167, "formation_energy_eV_per_atom": -0.118, "structure_is_from": "Alexandria"}, {"formula": "CuP2", "space_group": "P2_1/c", "share_of_atoms": 0.167, "formation_energy_eV_per_atom": -0.168, "structure_is_from": "the Materials Project"}], "energy_above_that_mixture_meV_per_atom": 12}, "structure": {"cell": {"a": 4.131, "c": 17.335}, "sites": [["Cu", "2a", 0, 0, 0], ["In", "4e", 0, 0, 0.3352], ["P", "2c", 0, 0.5, 0.25], ["Se", "4f", 0, 0.5, 0.5722]], "relaxed_in": "r²SCAN+rVV10", "before_relaxation": {"source": "a calculated one, made by putting other elements into a structure from the Materials Project or the Crystallography Open Database and relaxing it with the learned potential PET-OMat", "space_group": "I-4m2", "cell": {"a": 4.19, "c": 17.556}, "sites": [["Cu", "2a", 0, 0, 0], ["In", "4e", 0, 0, 0.3347], ["P", "2c", 0, 0.5, 0.25], ["Se", "4f", 0, 0.5, 0.5721]]}}, "notes_on_the_results": {"notes": ["With a gap as narrow as this crystal's, r²SCAN+rVV10 can put the wrong valley lowest, as it does in Ge.", "Through its 4 Se, Cu shares corners with 4 Cu (Cu–Se–Cu 118°) and 8 In. Through its 2 P and 2 Se, In shares corners with 4 Cu and 8 In (In–Se/P–In 104 to 110°).", "No moments survive from a start with parallel spins.", "The band gap is direct, at Γ."]}, "run_times": {"relaxation_and_ground_state": ["The learned potential PET-MAD, first guess at the structure, which DFT may not use (6 atoms): 13 s on 4 vCPUs (AMD EPYC).", "r²SCAN+rVV10 single point, 5 runs (6 atoms): from 7 s (72 k-points, light settings) to 17 s (512 k-points) on 4 vCPUs, summing to 56 s.", "r²SCAN+rVV10 relaxation (6 atoms, 243 k-points, 6 steps): 20 s on 4 vCPUs (AMD EPYC).", "r²SCAN+rVV10 single point with band energies, 2 runs (6 atoms, 144 k-points): 7 s (bands at 3 k-points) and 19 s (bands at 87 k-points) on 4 vCPUs (AMD EPYC).", "Together these used 7.7 vCPU-minutes."]}}